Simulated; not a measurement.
{"formula": "Rb2SiTe3", "space_group": "P-1", "property": "orbital make-up of the electronic states", "method": {"name": "r²SCAN+rVV10, with Löwdin's projections of the states", "program": "our DFT code", "known_error": "In our tests on 61 crystals, our DFT code and VASP agreed within 0.05 eV on a centre and 1 point on a share nine times in ten, but another choice of orbitals often changes a share by 10 to 60% of itself, and typically moves a centre by 0.1 eV, or by 0.3 for an early metal's d and 0.7 for a metal's p."}, "notes": ["Our DFT code projects the states on free atoms' orbitals, made orthogonal by Löwdin's method, and our own script averages over energy, so counts and shares are approximate.", "A shell's centre is the mean energy of the middle 80% of its filled states, over all its element's atoms, and its marks are the means around their 10% and 90% points. Its count includes its share of the bonds, so a formally empty shell has one too.", "Energies are from the valence-band top, and states are counted down to −17 eV. A shell may have gaps between its marks, so its centre is a mean and needn't be a level. Weight in a distant band can pull a mark far out, and the centre too.", "The shares of the highest filled and the lowest empty state are means over any states that are degenerate with them. Those within 0.3 eV can differ, since a flatter band nearby can outweigh that state.", "These states are calculated without spin–orbit coupling, which would split Rb 4p and Te 5p.", "The remaining notes are on the crystal's structure and ground state.", "The gap in r²SCAN+rVV10 is typically 20 to 30% too narrow, by our tests."], "caution": "Some of these results are doubtful; see the notes after them.", "values": {"filled_shells": {"Rb 4p": {"electrons_per_atom": 6.0, "centre_eV": -10.83, "lower_mark_eV": -11.1, "upper_mark_eV": -10.5}, "Si 3p": {"electrons_per_atom": 2.5, "centre_eV": null, "lower_mark_eV": null, "upper_mark_eV": -2.2}, "Te 5s": {"electrons_per_atom": 1.8, "centre_eV": -10.07, "lower_mark_eV": -11.8, "upper_mark_eV": -5.8}, "Te 5p": {"electrons_per_atom": 4.7, "centre_eV": -1.42, "lower_mark_eV": -4.3, "upper_mark_eV": -0.2}}, "shares_within_0.3_eV_of_the_valence_band_top_percent": {"Te 5p": 97, "the rest": 3}, "shares_within_0.3_eV_of_the_conduction_band_bottom_percent": {"Te 5p": 46, "Si 3p": 14, "Te 5s": 1, "the rest": 40}, "shares_of_the_highest_filled_state_percent": {"Te 5p": 98, "the rest": 1}, "shares_of_the_lowest_empty_state_percent": {"Te 5p": 40, "Si 3p": 15, "Te 5s": 1, "the rest": 44}}, "structure": {"cell": {"a": 7.477, "b": 7.993, "c": 9.429, "alpha": 73.1, "beta": 71.36, "gamma": 66.26}, "sites": [["Rb", "2i", 0.0953, 0.197, 0.1232], ["Rb", "2i", 0.3577, 0.5407, 0.3168], ["Si", "2i", 0.3656, 0.0556, 0.6832], ["Te", "2i", 0.1583, 0.3772, 0.7165], ["Te", "2i", 0.2807, 0.9568, 0.4793], ["Te", "2i", 0.38, 0.813, 0.9151]], "relaxed_in": "r²SCAN+rVV10", "starting_structure": "a calculated one from the Alexandria database"}, "ground_state": {"method": "r²SCAN+rVV10", "program": "our DFT code", "energy_above_hull_meV_per_atom": 8, "magnetic_order": "none"}, "notes_on_the_results": {"notes": ["Part of Si 3p lies far down, among the s bands, which pull its lower mark down to −10.6 eV, and can pull its centre too, which comes out at −4.53 eV, so neither is given as a value.", "The highest energy at which Rb 4p holds most of the states is −10.39 eV, and the next band begins 0.05 eV above that.", "The rest of the states lies in shells that aren't named, such as most elements' outer s, or in no orbital, as between the atoms. At the conduction-band bottom it is so large that the named shells are a poor description. Most metals' empty p shells aren't projected on, so their neighbours' counts and shares take in part of that weight."]}, "run_times": {"this_property": ["Our DFT code, r²SCAN+rVV10 single point with density of states (12 atoms, 48 k-points, 504-point k-mesh for the density of states): 1.9 min on 16 vCPUs (Intel Xeon)."]}}